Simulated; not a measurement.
{"formula": "SrMgRhZn2", "space_group": "P4/mmm", "property": "Bader charges", "method": {"name": "r²SCAN, with Bader's analysis of the density", "program": "our DFT code", "known_error": "In our tests on over 100 crystals, our DFT code's and VASP's mean charges of an element differed by 0.01 e in the median, and by about 0.3 e at most, in perchlorates, where our DFT code's match a calculation with all the electrons."}, "notes": ["A Bader charge is not an oxidation state: in a salt it's usually smaller, and in an alloy it also counts how the atoms share the space.", "Our own script averages the atoms' charges, and gives any maximum of the density on a bond between two like atoms of a non-metal or metalloid to those atoms.", "Electrons between the atoms, as in an electride, count as an atom's unless the density has a maximum there."], "values": {"mean_charges_e": {"Sr": 1.38, "Mg": 1.24, "Rh": -2.2, "Zn": -0.21}, "mean_basin_volumes_Å3": {"Sr": 21.8, "Mg": 10.8, "Rh": 34.8, "Zn": 23.6}}, "structure": {"cell": {"a": 4.864, "c": 4.844}, "sites": [["Sr", "1a", 0, 0, 0], ["Mg", "1c", 0.5, 0.5, 0], ["Rh", "1d", 0.5, 0.5, 0.5], ["Zn", "2e", 0, 0.5, 0.5]], "relaxed_in": "r²SCAN", "starting_structure": "a calculated one from the Alexandria database"}, "ground_state": {"method": "r²SCAN", "program": "our DFT code", "energy_above_hull_meV_per_atom": 87, "magnetic_order": "none"}, "run_times": {"this_property": ["Our DFT code, r²SCAN single point with Bader charges (5 atoms, 686 k-points): 14 s on 4 vCPUs (Intel Xeon)."]}}